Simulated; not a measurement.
{"formula": "AgScTe2", "space_group": "R-3m", "property": "orbital make-up of the electronic states", "method": {"name": "r²SCAN+rVV10, with Löwdin's projections of the states", "program": "our DFT code", "known_error": "In our tests on 61 crystals, our DFT code and VASP agreed within 0.05 eV on a centre and 1 point on a share nine times in ten, but another choice of orbitals often changes a share by 10 to 60% of itself, and typically moves a centre by 0.1 eV, or by 0.3 for an early metal's d and 0.7 for a metal's p."}, "notes": ["Our DFT code projects the states on free atoms' orbitals, made orthogonal by Löwdin's method, and our own script averages over energy, so counts and shares are approximate.", "A shell's centre is the mean energy of the middle 80% of its filled states, over all its element's atoms, and its marks are the means around their 10% and 90% points. Its count includes its share of the bonds, so a formally empty shell has one too.", "Energies are from the valence-band top, and states are counted down to −12 eV, or −17 for Sc 3d, Te 5s and Te 5p. A shell may have gaps between its marks, so its centre is a mean and needn't be a level. Weight in a distant band can pull a mark far out, and the centre too.", "The shares of the highest filled and the lowest empty state are means over any states that are degenerate with them. Those within 0.3 eV can differ, since a flatter band nearby can outweigh that state.", "The rest of the states lies in shells that aren't named, such as most elements' outer s, or in no orbital, as between the atoms. Most metals' empty p shells aren't projected on, so their neighbours' counts and shares take in part of that weight.", "The d shell of Sc is wide enough to take in part of the neighbours' states, so its weight in the filled states can be too high.", "These states are calculated without spin–orbit coupling, which would split Te 5p.", "The remaining notes are on the crystal's structure and ground state.", "r²SCAN+rVV10 puts Cu's and Ag's filled d levels too high, so such a compound's gap is typically 0.6 to 1.1 eV too narrow, and can close.", "With spin–orbit coupling a gap in r²SCAN+rVV10 is usually too narrow, so it needn't be nearer the real one than the gap without."], "caution": "The crystal's structure or ground state is in some doubt; see the notes after the results.", "values": {"filled_shells": {"Ag 4d": {"electrons_per_atom": 9.9, "centre_eV": -4.15, "lower_mark_eV": -4.8, "upper_mark_eV": -2.6}, "Sc 3d": {"electrons_per_atom": 1.7, "centre_eV": -2.65, "lower_mark_eV": null, "upper_mark_eV": -1.1}, "Te 5s": {"electrons_per_atom": 1.8, "centre_eV": -11.33, "lower_mark_eV": -11.8, "upper_mark_eV": -9.3}, "Te 5p": {"electrons_per_atom": 4.8, "centre_eV": -2.9, "lower_mark_eV": -4.9, "upper_mark_eV": -1.1}}, "shares_within_0.3_eV_of_the_valence_band_top_percent": {"Te 5p": 82, "Ag 4d": 10, "Sc 3d": 6, "the rest": 2}, "shares_within_0.3_eV_of_the_conduction_band_bottom_percent": {"Sc 3d": 81, "Te 5p": 5, "Ag 4d": 1, "the rest": 13}, "shares_of_the_highest_filled_state_percent": {"Te 5p": 88, "Ag 4d": 11, "the rest": 2}, "shares_of_the_lowest_empty_state_percent": {"Sc 3d": 76, "Te 5p": 3, "Ag 4d": 2, "the rest": 20}}, "structure": {"cell": {"a": 4.188, "c": 20.862}, "sites": [["Ag", "3a", 0, 0, 0], ["Sc", "3b", 0, 0, 0.5], ["Te", "6c", 0, 0, 0.2471]], "relaxed_in": "r²SCAN+rVV10", "starting_structure": "a calculated one from the Alexandria database"}, "ground_state": {"method": "r²SCAN+rVV10", "program": "our DFT code", "energy_above_hull_meV_per_atom": 62, "magnetic_order": "none"}, "notes_on_the_results": {"notes": ["Part of Sc 3d lies far down, among the s bands, which pull its lower mark down to −7.4 eV, so that isn't given as a value.", "The remaining notes are on the crystal's structure and ground state.", "Another structure of this formula, one built by analogy with a form of AgScSe₂, in space group P-3m1, lies 58 meV per atom below the crystal."]}, "run_times": {"this_property": ["Our DFT code, r²SCAN+rVV10 single point with density of states (4 atoms, 8×8×8 k-mesh, 16×16×16 k-mesh for the density of states): 18 s on 16 vCPUs (Intel Xeon)."]}}